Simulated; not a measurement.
{"formula": "CrFePd6", "space_group": "P4/mmm", "property": "relaxed structure and formation energy", "method": {"name": "r²SCAN", "program": "dft", "known_error": "On magnetic metals in our tests, it missed measured formation enthalpies by 0.08 eV per atom and volumes by 2% on average. Its competing phases and elements may have used any of our builds. Put on one zero, their energies agreed within 0.13 meV per atom in nine of ten, but about one magnetic run in fifty ended in another state."}, "notes": ["A learned potential took the relaxation's first steps, and DFT finished it. No distortion of lower symmetry was looked for, except any that an order of spins or orbitals brings, so the crystal may be unstable against one.", "The hull is built from a list of measured and predicted phases of these elements, in the same method. Most of those were relaxed by a learned potential and then loosely by DFT, which in a few left the potential's cell as it was.", "In our tests the cohesive energies of 22 transition metals missed by 0.4 eV per atom on average, and a compound carries its elements' errors in proportion.", "The states at the Fermi level are averaged over about 0.1 eV.", "A label such as Pd1 counts that element's sites, in the structure's order.", "Our list of phases has no other structure of this formula, so none was compared.", "r²SCAN puts the magnetic metals Cr, Fe and Co too low in energy beside many of their compounds, so one that has been made can seem unstable, most of all where that element is among its competing phases. In our tests, the formation energies of CoSb, Co₂P, Zr₂Co, HfCo₂, FeGe, FeSi and Cr₃Si lay about 0.1 to 0.2 eV per atom above measured ones, but those of Pt's alloys with Cr or Fe (CrPt₃, FePt, FePt₃ and Fe₃Pt) lay about as far below.", "r²SCAN can give a metal moments that are too large, or that the real one lacks, and can choose the wrong order."], "caution": "Some of these results are doubtful; see the notes after them.", "structure": {"cell": {"a": 3.89, "c": 7.722}, "sites": [["Cr", "1a", 0, 0, 0], ["Fe", "1b", 0, 0, 0.5], ["Pd", "1c", 0.5, 0.5, 0], ["Pd", "1d", 0.5, 0.5, 0.5], ["Pd", "4i", 0, 0.5, 0.2551]], "relaxed_in": "r²SCAN", "before_relaxation": {"source": "a calculated one from the Alexandria database", "space_group": "P4/mmm", "cell": {"a": 3.898, "c": 7.803}, "sites": [["Cr", "1a", 0, 0, 0], ["Fe", "1b", 0, 0, 0.5], ["Pd", "1c", 0.5, 0.5, 0], ["Pd", "1d", 0.5, 0.5, 0.5], ["Pd", "4i", 0, 0.5, 0.2519]]}}, "values": {"formation_energy_eV_per_atom": -0.143, "energy_above_hull_meV_per_atom": 16, "cohesive_energy_eV_per_atom": 4.24, "band_gap_eV": 0.0, "states_at_fermi_level_per_eV_per_atom": 0.93, "unenhanced_sommerfeld_coefficient_mJ_per_K2_per_mol_of_atoms": 2.19, "density_g_per_cm3": 10.61, "volume_Å3_per_atom": 14.6, "magnetic_order": "antiferromagnetic", "kind_of_order_is_decided_in_this_method": true, "net_moment_μB_per_formula_unit": 0.0, "dimensions_of_bonding": 3, "is_polar": false, "nearest_neighbours_Å": {"Fe–Pd": 2.71, "Pd–Pd": 2.71, "Cr–Pd": 2.75}, "neighbours": {"Cr": "12 Pd (4 at 2.75 and 8 at 2.77 Å) [cuboctahedron]", "Fe": "12 Pd (8 at 2.71 and 4 at 2.75 Å) [cuboctahedron]", "Pd1": "4 Cr at 2.75 Å and 8 Pd at 2.77 Å [cuboctahedron]", "Pd2": "8 Pd at 2.71 Å and 4 Fe at 2.75 Å [cuboctahedron]", "Pd3": "2 Fe at 2.71 Å, 8 Pd (2 at 2.71, 4 at 2.75 and 2 at 2.77 Å) and 2 Cr at 2.77 Å [cuboctahedron]"}, "shortest_distances_of_other_pairs_Å": {"Cr–Fe": 3.86, "Cr–Cr": 3.89, "Fe–Fe": 3.89}, "lowest_mixture_of_other_formulas": [{"formula": "CrPd3", "space_group": "Pm-3m", "share_of_atoms": 0.5, "formation_energy_eV_per_atom": -0.161, "structure_is_from": "the Materials Project"}, {"formula": "Fe2Pd7", "space_group": "Fmmm", "share_of_atoms": 0.375, "formation_energy_eV_per_atom": -0.157, "structure_is_by_analogy": true}, {"formula": "FePd2", "space_group": "I4/mmm", "share_of_atoms": 0.125, "formation_energy_eV_per_atom": -0.161, "structure_is_from": "Alexandria"}], "energy_above_that_mixture_meV_per_atom": 16}, "notes_on_the_results": {"notes": ["The formation energy is relative to antiferromagnetic bcc Cr, ferromagnetic bcc Fe and fcc Pd (ferromagnetic in r²SCAN, unlike the real metal; the moments lower that metal by about 10 meV per Pd atom).", "The relaxed crystal is itself among the listed phases, one built by analogy with a form of MnFePd₆.", "In its magnetic order, a distortion shifts atoms by up to 0.03 Å, which is averaged out in the structure that is given."]}, "run_times": {"relaxation_and_ground_state": ["The learned potential PET-OMat, first guess at the structure, which DFT may not use (8 atoms): 7 s on 4 vCPUs (AMD EPYC).", "r²SCAN single point, 11 runs (spin-polarised): from 8 s (8 atoms, 72 k-points) to 49 s (16 atoms, 196 k-points, light settings) on 4 vCPUs (AMD EPYC), summing to 4.6 min.", "r²SCAN single point, 8 runs (spin-polarised): from 16 s (16 atoms, 192 k-points, light settings) to 56 s (32 atoms, 196 k-points) on 16 vCPUs (AMD EPYC), summing to 3.5 min.", "r²SCAN relaxation, 4 runs (spin-polarised): from 14 s (8 atoms, 384 k-points, 5 steps) to 55 s (32 atoms, 100 k-points, 5 steps) on 16 vCPUs (AMD EPYC), summing to 2.2 min.", "r²SCAN single point with band energies (32 atoms, 196 k-points, bands at 69 k-points, spin-polarised): 85 s on 16 vCPUs (AMD EPYC).", "Together these used 2.2 vCPU-hours."]}}